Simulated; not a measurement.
{"formula": "Sr2CuZn4Ga3", "space_group": "P-4m2", "property": "optical response and colour of a metal", "method": {"name": "r²SCAN", "program": "dft", "known_error": "In our tests on 21 metals, its reflectance near 633 nm missed the measured one by 4 percentage points in the median, but by 19 to 28 in copper, TiN and AuAl₂, and in an earlier test by 38 in VN."}, "notes": ["The spectrum is that of independent particles, without local fields or spin–orbit coupling. The free electrons' damping isn't calculated, but taken as 0.1 eV. The transitions between bands are smeared by 0.1 eV, and their lifetimes, which would smooth peaks and dips, are left out.", "A reflectance is a flat surface's at normal incidence, and the colour is that of its mirror reflection in daylight. They and ε are means over polarisations. The film is free-standing and has that mean ε, and the sunlight is AM1.5G. The sphere is far smaller than the wavelength, and a value for a range is a mean over photon energy. The dip is the lowest clear local minimum from 390 to 750 nm, and its place is only rough.", "The lowest plasmon is taken as the first energy at which ε₁ rises through zero with an ε₂ under 2, or under 5 if that zero is sharp. The strongest peak of energy loss can lie far higher. Over 8 eV ε₁ often grazes zero, so the plasmon can be many eV wide, and another zero could have counted. Its energy hasn't been tested against measurement."], "structure": {"cell": {"a": 4.361, "c": 10.41}, "sites": [["Sr", "2g", 0, 0.5, 0.247], ["Cu", "1a", 0, 0, 0], ["Zn", "1c", 0.5, 0.5, 0.5], ["Zn", "1d", 0, 0, 0.5], ["Zn", "2g", 0, 0.5, 0.8804], ["Ga", "1b", 0.5, 0.5, 0], ["Ga", "2g", 0, 0.5, 0.6337]], "relaxed_in": "r²SCAN", "starting_structure": "a calculated one from the Alexandria database"}, "values": {"unscreened_plasma_energy_of_free_electrons_eV": 5.01, "least_unscreened_plasma_energy_over_polarisations_eV": 4.3, "polarisation_of_plasmon_and_onset": "across c", "lowest_plasmon_eV": 11.98, "interband_onset_eV": null, "reflectance_percent": {"450 nm": 54, "550 nm": 64, "633 nm": 61, "650 nm": 61}, "permittivity_at_633_nm": {"ε1": -5.0, "ε2": 18}, "dip_in_reflectance": {"wavelength_nm": 600, "reflectance_percent": 61}, "interband_ε2": {"0.5 eV": 93, "0.75 eV": 44, "1 eV": 29, "1.25 eV": 24, "1.5 eV": 21, "2 eV": 18, "3 eV": 9.7, "5 eV": 5.3}, "plasmonic_quality_−ε1/ε2_at_633_nm": 0.28, "colour_CIELAB": {"L*": 83, "a*": -6, "b*": 7, "C*": 9}, "sunlight_absorbed_by_an_opaque_piece_percent": 34, "daylight_through_a_10_nm_film_percent": 23, "width_of_hyperbolic_range_eV": 0.0, "absorption_of_a_small_sphere_in_water_um2_per_um3": {"400 to 700 nm": 20, "700 to 1350 nm": 5.2}, "mean_interband_ε2_from_800_to_2500_nm": 36}, "ground_state": {"method": "r²SCAN", "program": "dft", "energy_above_hull_meV_per_atom": 54, "magnetic_order": "none"}, "notes_on_the_results": {"notes": ["The free electrons' plasma energy is 5.01 eV (5.3 across c and 4.3 along c). The plasmon is given for light polarised across c, where the crystal conducts best. With the transitions between bands, the lowest plasmon lies at 11.98 eV, where that polarisation's ε₁ rises through zero and ε₂, with the free electrons' part, is 0.52.", "For light polarised across c, the ε₂ of the transitions between bands is already over 1 at 0.3 eV, the lowest energy that is looked at, so no onset is given. A clear window, in which it stays under 1 just above the plasmon, is looked for only where the plasmon lies under 5 eV.", "At 633 nm, by axis, ε is −1.3 + 21i across c and −12 + 11i along c. Depending on the polarisation, it reflects 56% across c and 71% along c, a contrast of 16 points by the unrounded values.", "The absorption of a small sphere of it in water has no strong, clear peak between 0.5 and 5 eV, but rises to 101 μm² per μm³ by 5 eV. The sphere's plasmon needs ε₁ near −3.5 and a small ε₂.", "From 2.85 eV to 3.28 eV, ε₁ is negative for one polarisation and positive for another. But to count as hyperbolic it has to be larger in size than ε₂ in both, and no such range is 0.05 eV wide. Within that stretch it comes nearest at 3.08 eV, where ε is −5.6 + 10i across c and 1.4 + 9.0i along c."]}, "run_times": {"this_property": ["r²SCAN single point with independent-particle optics (10 atoms, 294 k-points, 147-point k-mesh for the optics, 133 bands, k·p interpolation between the k-points): 91 s on 4 vCPUs (AMD EPYC)."]}}